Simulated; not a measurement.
{"formula": "KLaTe2", "space_group": "R-3m", "property": "point defect", "of": {"defect": "K on La's site"}, "method": {"name": "r²SCAN+rVV10 supercell at one k-point, searched from several starting structures in PBEsol, corrected for its size, and set against HSE06's band edges", "program": "VASP 6.6.1, with our DFT code for the band edges and the permittivity, and pydefect 0.10.1 for the correction", "known_error": "This sort of defect wasn't checked systematically, but donors' levels deeper than 0.1 eV were 0.4 eV from measured ones on average, and anion vacancies' 0.6 eV, and localised holes were up to 0.8 eV too deep; formation energies were 0.5 eV off for Schottky and Frenkel pairs, nearly all in halides, and a like calculation of neutral oxygen vacancies was 0.8 eV off."}, "notes": ["Charges from +2 to −2 were calculated, in a supercell of 48 atoms whose images lie 12.7 Å apart. There, at one mean-value k-point, away from Γ, VASP relaxed 14 defect structures with PBEsol, and then, with r²SCAN+rVV10, the best at each charge that the defect held. A relaxation stops, often at its first step in the second functional, once it is predicted to gain under 4 meV more in the first or 8 meV in the second, and that gain is counted. One that runs out of steps may have up to 50 meV left. The size correction (after Kumagai and Oba) uses a static permittivity of 7.5 to 13.7 by axis.", "Only the nearest neighbours are listed, so longer bonds may be left out.", "The remaining notes are on the crystal's structure and ground state.", "The gap in r²SCAN+rVV10 is typically 20 to 30% too narrow, by our tests.", "With spin–orbit coupling a gap in r²SCAN+rVV10 is usually too narrow, so it needn't be nearer the real one than the gap without."], "caution": "Some of these results are doubtful; see the notes after them.", "structure": {"cell": {"a": 4.686, "c": 24.219}, "sites": [["K", "3a", 0, 0, 0], ["La", "3b", 0, 0, 0.5], ["Te", "6c", 0, 0, 0.2402]], "relaxed_in": "r²SCAN+rVV10", "starting_structure": "a measured one from the Crystallography Open Database"}, "values": {"host_band_gap_eV": 2.2, "stable_charges": [0, -1, -2], "further_charges_may_be_stable": true, "transition_levels": [{"charges": "0/-1", "above_valence_band_eV": null, "below_conduction_band_eV": null}, {"charges": "-1/-2", "above_valence_band_eV": 0.69, "below_conduction_band_eV": 1.52, "kind": "hole localised at the defect"}], "formation_energy_with_fermi_level_at_valence_band_top_eV": {"0": null, "-1": 1.99, "-2": 2.67}, "formation_energy_with_fermi_level_in_mid_gap_eV": 0.47, "growth_for_these_energies": {"favours_the_defect": "most", "chemical_potentials_from_elements_at_0_K_eV": {"K": -1.67, "La": -4.59}, "in_equilibrium_with": ["solid K₂Te₂ (structure by analogy)"]}, "opposite_growth": {"chemical_potentials_from_elements_at_0_K_eV": {"K": -0.32, "La": -0.71}, "in_equilibrium_with": ["solid LaTe from the Materials Project"], "adds_to_formation_energy_eV": 2.53}, "unpaired_electrons": {"-1": 1, "-2": 0}, "capture_of_a_carrier": {"charge_before": -1, "captures": "electron", "zero_phonon_line_eV": 1.52, "relaxation_energy_eV": 0.35, "mean_phonon_energy_meV": 15, "huang_rhys_factor": 22.9, "classical_barrier_to_nonradiative_capture_eV": 0.99, "emission_peak_if_radiative_eV": 1.17, "emission_width_at_300_K_eV": 0.32}}, "ground_state": {"method": "r²SCAN+rVV10", "program": "our DFT code", "energy_above_hull_meV_per_atom": 0, "magnetic_order": "none"}, "notes_on_the_results": {"notes": ["Aligned by the mean electrostatic potential, HSE06's valence-band top lies 0.18 eV below r²SCAN+rVV10's, and its conduction-band bottom 0.11 eV above r²SCAN+rVV10's, whose gap is 1.91 eV with the supercell's settings. These values leave out spin–orbit coupling, which narrows the ground state's gap by 0.25 eV. Unless it is said below, a deep level stays put while those edges move, so its depth changes by that edge's shift.", "The level (0/−1) isn't given: a further hole may well be held like the one before it, but this method can't show how deeply. At the level (−1/−2) the hole is localised on a single Te (one with 4 K and 2 La neighbours). Its energy is taken from the orbital that it empties, in the distorted cell with that orbital filled, since r²SCAN would spread it out, and moves with the valence-band top from r²SCAN to HSE06. It isn't known whether the defect can turn positive.", "At a charge of −2, it has 6 Te at 3.43 Å, where La had 6 Te at 3.24 Å. At a charge of −1 the defect has the localised hole. 46% of its orbital is on one Te, with 22% in all on two more Te, up to 5.1 Å away. The first Te's 2 bonds to La, of 3.18 Å, lengthen by between 0.10 and 0.13 Å, and its 4 bonds to K, of 3.40 to 3.51 Å, lengthen by between 0.03 and 0.11 Å.", "At a charge of 0 it or the atoms near it can rearrange, but the best such structure that was found misses being stable by 0.24 eV where it comes nearest: it has 6 Te at 3.23 to 3.47 Å, where La had 6 Te at 3.24 Å, and lies 0.6 Å off the site, and 2 Te atoms have moved 0.8 Å off their sites, and two Te have formed a bond of 2.85 Å.", "At a charge of −1 the defect can capture an electron from the conduction-band bottom, which frees 1.52 eV. The atoms then move, by 4.0 amu^½ Å in mass-weighted distance, and give 0.35 eV to phonons, so the emission peaks at 1.17 eV. Of that relaxation, 0.14 eV is the correction for the cell's size, mostly for the ions' polarisation beyond it. The motion and its forces are only those within the cell. By the forces that set off that motion, the phonons' mean energy is 15 meV, and so the Huang–Rhys factor is 23. That makes the band 0.17 eV wide at half its height in the cold, and 0.32 eV at 300 K. The two states' parabolas cross 0.99 eV up, which is the classical barrier to capture without light. Any error in HSE06's gap passes into these energies. Stiff modes rule the phonons' mean energy, so the Huang–Rhys factor is a lower bound. In our tests in GaN, this method's emission peaks were 0.15 to 0.9 eV too low.", "Much of the conduction-band bottom lies on La, whose 4f levels r²SCAN+rVV10 misplaces, so the defect's levels are less sure than usual.", "These further numbers aren't settled. By r²SCAN+rVV10's own states, at 0, −1 and −2, without the trapped one, (0/−1) lies 0.25 eV above the valence-band top. A carrier in a wide orbital is counted from its band edge there, and moves with it from r²SCAN to HSE06. The energy of so spread a hole depends on the cell. At its one k-point, the perfect crystal's highest filled level lies 0.16 eV below the valence-band top.", "These numbers aren't settled, and are only for information. With the Fermi level at the valence-band top, the formation energy came out at 1.91 eV or less at a charge of 0. A bound isn't a run's energy, but that of the next charge with a weakly bound carrier added.", "With the Fermi level less than 0.87 eV below the conduction-band bottom its energy is below zero, so it would form until it had pushed the Fermi level back."]}, "run_times": {"this_property": ["Our DFT code, r²SCAN single point, 2 runs (4 atoms): 5 s (64 k-points) and 7 s (256 k-points) on 4 vCPUs (AMD EPYC).", "Our DFT code, r²SCAN single point with band energies, 2 runs (4 atoms, 64 k-points): 5 s (bands at 13 k-points) and 7 s (bands at 48 k-points) on 4 vCPUs (AMD EPYC).", "Our DFT code, HSE06 single point with band energies (4 atoms, 64 k-points, bands at 1 k-point): 24 s on 16 vCPUs (AMD EPYC).", "Our DFT code, r²SCAN single point with band energies (4 atoms, 108 k-points, bands at 4 k-points): 6 s on 4 vCPUs (AMD EPYC).", "Our DFT code, r²SCAN DFPT Γ-point phonons, permittivity and Born charges with their ground state (4 atoms, 108 k-points, further k-points of its own for the field's response): 29 s on 4 vCPUs (AMD EPYC).", "pydefect, finite-size charge corrections, 19 runs: 2 to 5 s each on 4 vCPUs (AMD EPYC), summing to 52 s.", "Its runs, timed or not, include those on the perfect crystal, and any on an element, but not those behind its hull of competing phases."]}}